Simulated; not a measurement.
{"formula": "MnSb3(PO4)6", "space_group": "P1", "property": "band gap", "method": {"name": "HSE06, without phonons or spin–orbit coupling, but for the values that name the coupling", "program": "dft", "known_error": "In our tests on 44 magnetic insulators of 3d metals, HSE06 missed the measured gap, mostly an edge of absorption, by 0.7 eV on average, and was usually too wide."}, "notes": ["Excitations within a partly filled d shell can absorb light far below this gap.", "That is with the moments along c, and is only an estimate, since a magnet's band edges may be other states in the two methods.", "Coordinates of k are in the reciprocal axes of the conventional cell.", "The remaining notes are on the crystal's structure and ground state.", "r²SCAN+U can choose the wrong magnetic order, or give one to a crystal that really has none.", "With a U, an order of the d orbitals can distort a crystal far more than it really does."], "caution": "The crystal's structure or ground state is in some doubt; see the notes after the results.", "values": {"band_gap_eV": 3.17, "gap_type": "direct", "valence_top_at": "zone-boundary point k = (0.5, 0, −0.5)", "conduction_bottom_at": "zone-boundary point k = (0.5, 0, −0.5)", "least_direct_gap_eV": 3.17, "band_gap_with_spin_orbit_eV": 3.17, "sizes_of_the_largest_moments_within_atomic_spheres_μB": {"Mn": 3.36}}, "structure": {"cell": {"a": 8.253, "b": 8.299, "c": 8.8, "alpha": 62.09, "beta": 89.97, "gamma": 60.62}, "sites": [["Mn", "1a", 0, 0, 0], ["Sb", "1a", 0.2098, 0.5802, 0.6294], ["Sb", "1a", 0.4932, 0.0098, 0.4859], ["Sb", "1a", 0.7017, 0.5938, 0.1119], ["P", "1a", 0.0991, 0.0843, 0.2974], ["P", "1a", 0.3153, 0.0802, 0.8133], ["P", "1a", 0.386, 0.5055, 0.3069], ["P", "1a", 0.5989, 0.514, 0.8068], ["P", "1a", 0.8166, 0.8005, 0.3028], ["P", "1a", 0.8922, 0.7933, 0.813], ["O", "1a", 0.0935, 0.672, 0.7904], ["O", "1a", 0.1304, 0.0386, 0.1496], ["O", "1a", 0.1377, 0.885, 0.4779], ["O", "1a", 0.1758, 0.0106, 0.8551], ["O", "1a", 0.195, 0.6576, 0.1671], ["O", "1a", 0.2357, 0.3023, 0.7931], ["O", "1a", 0.2398, 0.147, 0.3253], ["O", "1a", 0.3453, 0.111, 0.6306], ["O", "1a", 0.3734, 0.479, 0.4925], ["O", "1a", 0.4565, 0.448, 0.7944], ["O", "1a", 0.4884, 0.2739, 0.3373], ["O", "1a", 0.5164, 0.917, 0.9602], ["O", "1a", 0.5233, 0.7293, 0.6225], ["O", "1a", 0.5355, 0.5711, 0.2669], ["O", "1a", 0.559, 0.5715, 0.954], ["O", "1a", 0.6146, 0.9125, 0.329], ["O", "1a", 0.7393, 0.904, 0.637], ["O", "1a", 0.8039, 0.3441, 0.8451], ["O", "1a", 0.835, 0.6287, 0.2656], ["O", "1a", 0.836, 0.9745, 0.1563], ["O", "1a", 0.8671, 0.9613, 0.8509], ["O", "1a", 0.8787, 0.6087, 0.9656], ["O", "1a", 0.8901, 0.2734, 0.2588], ["O", "1a", 0.9721, 0.6595, 0.4864]], "relaxed_in": "r²SCAN+U (U = 1.7 eV on Mn)", "starting_structure": "a calculated one from the Alexandria database"}, "ground_state": {"method": "r²SCAN+U", "program": "dft", "energy_above_hull_meV_per_atom": 0, "band_gap_eV": 1.49, "band_gap_with_spin_orbit_eV": 1.49, "magnetic_order": "ferromagnetic", "kind_of_order_is_decided_in_this_method": false}, "notes_on_the_results": {"notes": ["Both edges belong to the majority spin.", "The valence bands are as high at Γ, to within 0.01 eV.", "Spin–orbit coupling doesn't change the gap in r²SCAN+U on this structure, and so is taken not to change HSE06's.", "The remaining notes are on the crystal's structure and ground state.", "The crystal's relaxation began in space group R3 with 34 atoms in the primitive cell, and didn't keep that symmetry.", "The magnetic order is undecided, since the lowest states are too close to rank with confidence. The spins lie 8.3 Å or more apart and hardly couple, so they would be paramagnetic at all but the lowest temperatures."]}, "run_times": {"this_property": ["HSE06 single point with band energies (34 atoms, 3×3×3 k-mesh, bands at 8 k-points, spin-polarised): 2.2 min on 32 vCPUs (AMD EPYC)."]}}